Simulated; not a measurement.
{"formula": "Tl3Np2PuSe6", "space_group": "C2/m", "property": "magnetic ordering temperature, exchange couplings and magnons", "method": {"name": "r²SCAN linear response, with a classical Monte Carlo", "program": "The DFT code and UppASD 6.0.2", "known_error": "Our tests had too few crystals with such spins to give its error."}, "notes": ["Because of the f moments of Np and Pu, none of the figures below is given as a value.", "The spins are turned slightly, with all the electrons free to relax, and the energy is mapped on E = −Σ J e·e over pairs of unit vectors, so a positive J favours parallel spins.", "The response is on a k-mesh of 45 points, with 252 empty bands and a smearing of 0.05 eV.", "The Curie–Weiss temperature is much rougher than an ordering temperature, and can have the wrong sign where couplings compete.", "The remaining notes are on the crystal's structure and ground state.", "A partly filled 5f shell has several states in r²SCAN, and a calculation can end in one that is up to 0.1 eV per atom above the lowest, with another gap and another ranking of the magnetic orders.", "The ground state's moments on neptunium and plutonium are the spins alone, without the orbital moments that spin–orbit coupling brings. The real moments on neptunium and plutonium, and their order, may be quite different, or they may vanish.", "r²SCAN puts the filled 5f levels of neptunium and plutonium too high and the empty ones too low, so the real gap may be much wider than r²SCAN's.", "r²SCAN+rVV10 can choose the wrong magnetic order, or give one to a crystal that really has none."], "caution": "Some of these results are doubtful; see the notes after them.", "structure": {"cell": {"a": 7.349, "b": 12.831, "c": 8.024, "beta": 108}, "sites": [["Tl", "2a", 0, 0, 0], ["Tl", "4g", 0, 0.3339, 0], ["Np", "4h", 0, 0.1667, 0.5], ["Pu", "2d", 0, 0.5, 0.5], ["Se", "4i", 0.2373, 0, 0.7097], ["Se", "8j", 0.2363, 0.3336, 0.7098]], "relaxed_in": "r²SCAN+rVV10", "starting_structure": "a calculated one from the Alexandria database"}, "values": {"neel_temperature_K": null}, "ground_state": {"method": "r²SCAN+rVV10", "program": "dft", "energy_above_hull_meV_per_atom": 0, "magnetic_order": "antiferromagnetic"}, "notes_on_the_results": {"notes": ["In this calculation it is an insulator, with a gap of 0.63 eV. That is judged on a k-mesh, between whose points so narrow a gap may close. Its spins are Np 3.96 and Pu 5.08 μB, with what they induce around them. Spin–orbit coupling is left out, and the functional describes the f moments of Np and Pu badly, so what follows may be far from the truth.", "The chief couplings in meV, each with the first atom's number of such neighbours and how their spins lie: Np–Np +2.68 (2 at 4.25 Å, parallel), +2.27 (1 at 4.28 Å, parallel), −0.32 (2 at 7.35 Å, parallel); Np–Pu +2.87 (2 at 4.25 Å, parallel), +8.00 (1 at 4.28 Å, parallel), −0.05 (2 at 8.02 Å, opposed), +0.35 (2 at 8.50 Å, parallel). They are chosen by strength, number and nearness, and the strongest left out is Np–Pu +0.45 (1 at 8.55 Å, parallel).", "All of one atom's couplings add up to: Np +22.5, Pu +30.0 meV. In such a sum each counts as positive where it favours this order. The model fades them out between 7 and 14 Å, and each sum is of the faded ones, though the chief couplings are given whole. In the model, parallel spins lie 0.49 meV per spin above this order, with the structure held.", "In the model this order is stable against every small turn, so no spiral, canting or other order lies lower.", "In a classical Monte Carlo (UppASD) it orders at 58 K, against 98 K in mean field. In one direction its order has next to no stiffness, since its layers or chains are hardly coupled or since couplings cancel, and a lone layer or chain of such spins never quite orders. So the Monte Carlo's figure is only an estimate: the temperature at which the order spreads across the finite sample that was simulated, or across one of its layers. Whether and where the real crystal orders would depend on its anisotropy and on quantum fluctuations, which are left out. The Curie–Weiss temperature is +94 K for these classical spins.", "Magnons, by UppASD's linear spin-wave theory without anisotropy: their band is 19 meV wide, and long waves travel at 0.89 km/s in the fastest direction and 0.26 in the slowest.", "In our tests this response put near neighbours' couplings up to about 4 meV too far in favour of the order that it started from. With couplings as weak as these, that can decide whether the order is stable, and raise its temperature and its magnons' energies and speeds.", "With the same couplings, quantum spins that all had one S would have mean-field and Curie–Weiss temperatures (S + 1)/S times as large as these classical ones. But the model's moments differ in size, and if the real spins do too, no such factor holds."]}, "run_times": {"this_property": ["r²SCAN single point (24 atoms, 30 k-points, spin-polarised, light settings): 7.4 min on 16 vCPUs (Intel Xeon).", "r²SCAN single point with exchange couplings (24 atoms, 45 k-points, spin-polarised): 29 min on 32 vCPUs (Intel Xeon).", "UppASD, classical Heisenberg Monte Carlo temperature scan with the model's ground state and spin waves (6 spins and 270 couplings per cell, supercells of some thousands of spins): 60 s on 16 vCPUs (AMD EPYC).", "Together these used 18 vCPU-hours."]}}